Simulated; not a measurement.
{"formula": "AgSbSe2", "space_group": "C2/c", "property": "band gap under pressure", "method": {"name": "r²SCAN+rVV10, from cells of slightly less and more volume with the shape and atoms relaxed, at 0 K", "program": "dft", "known_error": "In our tests of r²SCAN on nine mostly stiff crystals without moments, the gap's dE/d ln V was on average 1.0 eV from the measured one and its dE/dP 7 meV per GPa, though a soft crystal's error per GPa can be many times that."}, "notes": ["The slopes leave out spin–orbit coupling, which can change them.", "The remaining notes are on the crystal's structure and ground state.", "r²SCAN+rVV10 puts Cu's and Ag's filled d levels too high, so such a compound's gap is typically 0.6 to 1.1 eV too narrow, and can close."], "caution": "Some of these results are doubtful; see the notes after them.", "structure": {"cell": {"a": 13.331, "b": 4.441, "c": 13.804, "beta": 97.76}, "sites": [["Ag", "4a", 0, 0, 0], ["Ag", "4e", 0, 0.5066, 0.25], ["Sb", "8f", 0.2424, 0, 0.3728], ["Se", "8f", 0.1061, 0.38, 0.9231], ["Se", "8f", 0.1373, 0.0937, 0.1948]], "relaxed_in": "r²SCAN+rVV10", "starting_structure": "a calculated one from the Open Quantum Materials Database"}, "values": {"gap_slope_with_pressure_meV_per_GPa": -206, "gap_slope_with_log_volume_eV": 4.53, "least_direct_gap_slope_with_log_volume_eV": null, "hydrostatic_bulk_modulus_GPa": 22.0}, "ground_state": {"method": "r²SCAN+rVV10", "program": "dft", "energy_above_hull_meV_per_atom": 0, "band_gap_eV": 0.99, "band_gap_with_spin_orbit_eV": 0.96, "magnetic_order": "none"}, "notes_on_the_results": {"notes": ["With 2% less and more volume (steps of 0.02 in ln V), and the shape and atoms relaxed, the pressure changes by +0.45 and −0.43 GPa, which is a bulk modulus of 22.0 GPa. Each 1% of volume changes a by 0.21%, b by 0.81% and c by −0.04%, and the angles too.", "The r²SCAN+rVV10 gap changes by −93 meV when squeezed and by +89 meV when stretched, so dE/d ln V is 4.53 eV and dE/dP is −205.9 meV per GPa.", "The least direct gap changes by −56 meV when squeezed and by +68 meV when stretched. Those make no single slope. The squeezed side alone gives a dE/d ln V of 2.81 eV and the stretched side 3.39, and neither counts as a result."]}, "run_times": {"this_property": ["r²SCAN+rVV10 relaxation in a fixed cell, 9 runs (16 atoms, 108 k-points): from 18 s (1 step) to 51 s (6 steps) on 16 vCPUs, summing to 5.2 min.", "r²SCAN+rVV10 single point with band energies, 3 runs (16 atoms, bands at 42 k-points): from 13 s (24 k-points) to 20 s (80 k-points) on 16 vCPUs (AMD EPYC), summing to 48 s.", "Together these used 95 vCPU-minutes."]}}